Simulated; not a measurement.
{"formula": "BaNi3(CO3)4", "space_group": "R32", "property": "refractive index and optical absorption", "method": {"name": "r²SCAN+U by independent particles, moved to HSE06's gap, without excitons, local fields, phonons or spin–orbit coupling", "program": "dft", "known_error": "We have no test on magnets, and in our tests on 54 other crystals with direct gaps over 1.2 eV, it missed the refractive index measured below the gap by 3% on average."}, "notes": ["In a magnet one shift for all transitions is crude, and those within an ion's own shell, which colour many such crystals, are missing.", "The onsets share the error of HSE06's gap. In our tests on 44 magnetic insulators of 3d metals, HSE06 missed the measured gap, mostly an edge of absorption, by 0.7 eV on average, and was usually too wide.", "The remaining notes are on the crystal's structure and ground state.", "In our tests on oxides of divalent Mn or Ni, the gap in r²SCAN with a U was mostly too narrow, by up to 1.8 eV.", "r²SCAN+U can choose the wrong magnetic order, or give one to a crystal that really has none."], "values": {"refractive_index_at_long_wavelengths": 1.76, "electronic_permittivity": 3.11, "refractive_index_at_589_nm": 1.79, "refractive_index_at_589_nm_by_polarisation": {"across c": 1.85, "along c": 1.66}, "birefringence_at_long_wavelengths": 0.178, "birefringence_at_589_nm": 0.189, "abbe_number": 48, "onset_of_direct_absorption_at_1_per_μm_eV": 5.02, "onset_above_band_gap_eV": 0.12, "onset_of_direct_absorption_at_10_per_μm_eV": 5.34, "direct_absorption_at_589_nm_per_μm": 0, "efficiency_of_an_ideal_solar_cell_0.5_μm_thick_by_direct_absorption_percent": 0.0}, "structure": {"cell": {"a": 9.6, "c": 8.046}, "sites": [["Ba", "3a", 0, 0, 0], ["Ni", "9d", 0.5484, 0, 0], ["C", "3b", 0, 0, 0.5], ["C", "9e", 0.4496, 0, 0.5], ["O", "9e", 0.5863, 0, 0.5], ["O", "9e", 0.8652, 0, 0.5], ["O", "18f", 0.0115, 0.2146, 0.2013]], "relaxed_in": "r²SCAN+U (U = 2.4 eV on Ni)", "starting_structure": "a calculated one from the Alexandria database"}, "ground_state": {"method": "r²SCAN+U", "program": "dft", "energy_above_hull_meV_per_atom": 66, "magnetic_order": "antiferromagnetic"}, "notes_on_the_results": {"notes": ["Every transition is moved up by 1.33 eV, which makes the least direct gap 4.95 eV, as in HSE06. The band gap in HSE06 is 4.90 eV, and without phonons nothing is absorbed between the two.", "The transition across r²SCAN+U's least direct gap is weak: its Kane energy 2|p|²/m is 0.07 eV, as a mean over polarisations (0.00 across c and 0.21 along c). The first transition at that point whose mean Kane energy is 1 eV or more lies 2.49 eV higher.", "Some polarisation reaches 1 per μm at 4.96 eV, and at 5.16 eV all of them do, a spread of 0.21 eV. By axis, it is first reached at 5.16 eV across c and 4.96 eV along c.", "Up to 12 eV, the mean ε₂, smoothed, has peaks of 1.4 at 7.1 eV and 3.4 at 8.8 eV."]}, "run_times": {"this_property": ["HSE06 single point with band energies (40 atoms, 3×3×3 k-mesh, bands at 3 k-points, spin-polarised): 1.7 min on 32 vCPUs (AMD EPYC).", "r²SCAN+U single point with independent-particle optics, 2 runs (40 atoms, 108 k-points, spin-polarised): 60 s (1 k-point for the optics, 103 empty bands) and 43 min (141 empty bands) on 16 vCPUs (AMD EPYC).", "Together these used 13 vCPU-hours."]}}